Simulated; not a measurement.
{"formula": "Sr2ScIr4Sn3", "space_group": "P-4m2", "property": "Mössbauer parameters", "of": {"nucleus": "193Ir"}, "method": {"name": "r²SCAN", "program": "dft", "known_error": "These runs use's own PAW data, which differ from the ground state's."}, "notes": ["Spin–orbit coupling is left out, which can move the gradients at and beside Ir and Sn. In our tests it moved some heavy elements' by next to nothing, and Bi's in Bi₂Se₃ by over half."], "values": {"sites": {"Ir1": {"isomer_shift_mm_per_s": -0.73, "quadrupole_splitting_mm_per_s": 1.8, "Vzz_1e21_V_per_m2": 11.7, "asymmetry": 0, "Vzz_axis": "along c"}, "Ir2": {"isomer_shift_mm_per_s": -0.75, "quadrupole_splitting_mm_per_s": 1.34, "Vzz_1e21_V_per_m2": 8.69, "asymmetry": 0, "Vzz_axis": "along c"}, "Ir3": {"isomer_shift_mm_per_s": 0.98, "quadrupole_splitting_mm_per_s": 4.75, "Vzz_1e21_V_per_m2": 28.7, "asymmetry": 0.68, "Vzz_axis": "at right angles to c"}}, "mean_isomer_shift_mm_per_s": 0.12}, "structure": {"cell": {"a": 4.402, "c": 11.396}, "sites": [["Sr", "2g", 0, 0.5, 0.2596], ["Sc", "1a", 0, 0, 0], ["Ir", "1c", 0.5, 0.5, 0.5], ["Ir", "1d", 0, 0, 0.5], ["Ir", "2g", 0, 0.5, 0.8629], ["Sn", "1b", 0.5, 0.5, 0], ["Sn", "2g", 0, 0.5, 0.6266]], "relaxed_in": "r²SCAN", "starting_structure": "a calculated one from the Alexandria database"}, "ground_state": {"method": "r²SCAN", "program": "dft", "energy_above_hull_meV_per_atom": 51, "magnetic_order": "none"}, "notes_on_the_results": {"notes": ["The parameters are for atoms at rest. Velocities are for the γ ray of 73 keV. The splitting has the sign of eQVzz, for the ground level's tabulated quadrupole moment Q of +751 mb (Stone, IAEA, INDC(NDS)-0833, 2021). A site's number counts its element's sites in the structure's order.", "By Löwdin's projections in the DFT code, Ir1's d orbitals hold 8.20 electrons, and dxy + dx²−y² − (dxz + dyz)/2 − dz² is −0.19, with z along the axis of Vzz; Ir2's d orbitals hold 8.19 electrons, and dxy + dx²−y² − (dxz + dyz)/2 − dz² is −0.19, with z along the axis of Vzz; Ir3's d orbitals hold 8.29 electrons, and dxy + dx²−y² − (dxz + dyz)/2 − dz² is −0.11, with z along the axis of Vzz. These counts move charge from anions to cations, so they compare only between sites with like neighbours, and to about 0.03 electron. A positive imbalance makes Vzz more positive, but uneven p orbitals, which aren't counted, often outweigh it.", "The isomer shift is against Ir metal, from the density at the nucleus by a straight line that is fitted to the measured shifts of 7 sites. So few sites make the known error itself unsure, and five of them are complex ions, which we calculated in salts of our own choice."]}, "run_times": {"this_property": ["r²SCAN single point with electric field gradients (10 atoms, 1,690 k-points): 3.2 min on 4 vCPUs (Intel Xeon).", "r²SCAN single point with electric field gradients on a coarser k-mesh as a check (10 atoms, 800 k-points): 1.9 min on 4 vCPUs (Intel Xeon).", "r²SCAN single point (10 atoms, 384 k-points): 34 s on 4 vCPUs (AMD EPYC).", "Together these used 23 vCPU-minutes."]}}